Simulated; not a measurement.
{"property": "adsorption energy", "adsorbate": "HNMe2", "adsorbate_name": "dimethylamine", "adsorbate_formula": "C2H7N", "surface": "bare monoclinic HfO₂(001)", "series": ["Adsorption of HNMe2 on bare HfO₂, changing its form and face", "Adsorption of HNMe2 on monoclinic HfO₂(001), changing how the surface is ended"], "definition": "The energy of the slab with one adsorbate, less those of the relaxed clean slab and the free adsorbate, so that a negative one means binding. It has no zero-point, thermal or spin–orbit term.", "method": "Plane-wave PAW DFT, with a dipole correction and Gaussian smearing of 0.01 eV, extrapolated to none. r²SCAN+rVV10 relaxed the slabs at a cutoff of 570 eV with the Γ point. rev-vdW-DF2, RPBE-D3, HSE06-D3 and ωB97M-V are self-consistent single points on those structures, at 510 eV (570 for ωB97M-V). D3 is the dftd3 library's, with zero damping for RPBE and Becke–Johnson damping for HSE06. The free adsorbate is in a box, at Γ, relaxed from a conformer that the learned potential OrbMol chose. The DFT code's cutoffs are the middle of a smooth edge, and its single points have its search for lower electronic states. The slab's runs have no spin, and that with the adsorbate was tested for a magnetic state.", "slab": "The slab was cut from the bulk crystal, with 4 trilayers, of which the lowest is held. Its back is bare and relaxed. Its cell has 64 O and 32 Hf, and one adsorbate on one side, which is 0.95 per nm².", "search": "The learned potential PET-MAD with D3 proposed poses from 80 starts and 48 further moves. DFT took a few steps in 10 trials, and went on to relax 4. The search was for the whole molecule, and didn't look for its reactions, whose products may lie much lower. Starts were put in contact, so a barrier may lie between the gas and a structure here.", "known_errors": "Against 25 measured energies of small molecules on bare MgO, TiO₂ and ZnO, r²SCAN+rVV10 passed our check. It missed them by 0.12 eV on average (20% of their mean), always binding too strongly, and changes between like cases by 0.08 eV (23%). The other methods' errors in the energies were 9% in rev-vdW-DF2, 17% in RPBE-D3, 24% in HSE06-D3 and 19% in ωB97M-V. In 76 adsorptions of molecules on silicon and, less often, its oxide and nitride, mostly weak ones, the mean differences from our values corrected to CCSD(T) were 8% (0.05 eV) for r²SCAN+rVV10, 10% for rev-vdW-DF2, 12% for ωB97M-V, 15% for RPBE-D3 and 17% for HSE06-D3. In 70 random cases, two searches that were at least as thorough as this one differed by over 0.05 eV in five (by up to 1.2 eV, or about 50%), and in a sixth only one of them found a minimum with the molecule whole. So a lower structure is missed in a few per cent or more. In 25 cases, 1.3 to 2 times the area moved the energy by 0.02 eV on average (1%), and 0.19 at most. In 27 cases on nine crystalline faces, a slab half as thick again moved it by 0.01 eV on average (1%) and 0.08 at most, but on rutile TiO₂(110) the thickness moved it by up to 0.3 eV (12%).", "notes": ["The energies here count from a higher, metastable form."], "adsorption_energy_eV": {"r²SCAN+rVV10": -1.74, "rev-vdW-DF2": -1.53, "RPBE-D3": -1.41, "HSE06-D3": -1.7, "ωB97M-V": -1.76}, "agreement": "The 5 functionals agree on the sign. They span 0.35 eV, or 20% of r²SCAN+rVV10's value.", "log10_of_the_desorption_rate_per_s": {"about": "Only an estimate, which takes the binding energy for the barrier. Its prefactor of 1e16 per second is assumed, and could be off by two or three powers of ten. Each 0.1 eV of error in the energy is about another, and r²SCAN+rVV10 mostly binds too strongly, so the true rate is probably higher, and may lie outside the range. A reaction may come first.", "150 °C": {"r²SCAN+rVV10": -5, "range_over_the_functionals": [-5, -1]}, "300 °C": {"r²SCAN+rVV10": 1, "range_over_the_functionals": [1, 4]}}, "in_r²SCAN+rVV10": {"geometry": {"about": "A bond here is a distance within 0.4 Å of the sum of two covalent radii, or 0.3 Å with H.", "binding": "Its N is bonded to 1 Hf of the surface.", "bonds_to_the_surface": {"adsorbate N (which had bonds to 2 C and 1 H) to surface Hf (which had bonds to 5 O)": {"ang": [2.33], "bond_index_ICOBI": [0.42]}}, "height_of_its_lowest_N_over_the_outermost_O_ang": 1.6, "its_most_changed_bonds_free_and_adsorbed_ang": {"C–N": [[1.452, 1.481], [1.452, 1.472]]}, "angles_free_and_adsorbed_deg": {"at its bonded N": [[109.4, 109.4, 112.1], [107.8, 110.1, 110.8]]}, "largest_move_in_the_slab_but_for_H_ang": {"O": 0.22}, "shortest_distance_to_its_periodic_images_ang": 6.52}, "parts_of_the_energy_eV": {"straining_the_slab": 0.29, "straining_the_adsorbate": 0.04, "joining_the_two_in_those_shapes": -2.07}, "rVV10's_term_within_the_whole_eV": -0.3, "bader_charges_e": {"net_on_the_adsorbate's_atoms": 0.1, "at_its_closest_bonds_before_and_after": {"adsorbate N (which had bonds to 2 C and 1 H)": [-1.03, -1.12], "surface Hf (which had bonds to 5 O)": [2.65, 2.67]}}, "dipole_of_the_free_adsorbate_debye": 0.97, "shift_of_the_vacuum_level_on_adsorption_eV": -1.0, "other_relaxed_structures": [{"binding": "Its N is bonded to 1 Hf of the surface.", "closest_bonds": ["adsorbate N (which had bonds to 2 C and 1 H) to surface Hf (which had bonds to 5 O), 2.32 Å"], "energy_from_the_same_zero_eV": -1.71}], "structure": {"about": "In Å, from the slab's nearest atom, with z along the outward normal.", "cell_ang": [[10.179, 0.0, 0.0], [0.0, 10.368, 0.0], [0.0, 0.0, 31.0]], "adsorbate": ["C -3.12 0.53 2.55", "N -1.84 0.61 1.82", "C -0.93 1.59 2.46", "H -3.72 -0.29 2.16", "H -2.94 0.37 3.62", "H -3.66 1.46 2.41", "H -1.38 -0.30 1.84", "H 0.02 1.59 1.93", "H -0.76 1.34 3.51", "H -1.40 2.57 2.40"], "nearest_atoms_of_the_slab": ["O 0.00 0.00 0.00", "Hf -1.71 1.25 -0.40", "O -2.97 2.66 0.35", "O -5.31 0.03 0.08", "O 2.11 2.56 0.38", "O -2.94 -2.59 0.38", "Hf -4.11 -1.33 -0.76", "O -0.50 2.57 -1.24", "O -2.51 -0.22 -1.58", "Hf 0.95 3.84 -0.73", "O -0.24 5.21 0.12", "Hf 1.07 -1.42 -0.82"]}}, "orbital_levels_from_the_vacuum_eV": {"about": "A thin slab's edges differ from a thick crystal's, and may be those of either face. An empty level within 1.2 eV of the vacuum is left out.", "r²SCAN+rVV10": {"clean_slab_over_the_whole_zone": {"highest_filled": -7.39, "lowest_empty": -3.16}, "free_adsorbate": {"highest_filled": -5.28}, "with_the_adsorbate_on_the_mesh": {"highest_filled": -6.41, "lowest_empty": -2.15, "shares_of_those_on_the_adsorbate": [0.0, 0.0]}}, "HSE06": {"clean_slab_over_the_whole_zone": {"highest_filled": -8.09, "lowest_empty": -2.76}, "free_adsorbate": {"highest_filled": -6.07}, "with_the_adsorbate_on_the_mesh": {"highest_filled": -7.12, "lowest_empty": -1.76, "shares_of_those_on_the_adsorbate": [0.0, 0.0]}}}, "runs_below": "They are those on the slab with its adsorbate, and any that ran out of memory. The references' had like inputs, and are left out with their warnings. The first steps were stopped after six on purpose, which the DFT code can call a failure.", "run_times": ["search for poses with the learned potential PET-MAD-S 1.6.0 and D3 (106 atoms): 837 s on 16 vCPUs (Intel Xeon).", "r²SCAN+rVV10 first steps from several poses in the DFT code, 3 runs (106 atoms): 208 to 596 s each on 8 vCPUs (AMD EPYC).", "r²SCAN+rVV10 relaxation, 3 runs (106 atoms): 92 to 274 s each on 8 vCPUs (AMD EPYC, Intel Xeon).", "r²SCAN+rVV10 single point, 2 runs (106 atoms): 230 to 703 s each on 8 vCPUs (AMD EPYC, Intel Xeon).", "rev-vdW-DF2 and RPBE single points (106 atoms): 57 s on 8 vCPUs (AMD EPYC).", "HSE06 single point (106 atoms): 24 s on one H200.", "ωB97M-V single point (106 atoms): 31 s on one H200."]}